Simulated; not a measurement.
{"formula": "CsHo(SeO4)2", "space_group": "P-3", "property": "band gap", "method": {"name": "HSE06, without phonons or spin–orbit coupling", "program": "our DFT code"}, "notes": ["Real 4f levels can lie within the gap, and absorb light below it.", "Coordinates of k are in the reciprocal axes of the conventional cell.", "The remaining notes are on the crystal's structure and ground state.", "Ho is calculated as trivalent, with its 4f electrons held in the core, so their moment and levels are left out. Its PAW file is pslibrary's, regenerated with an added f projector that was set by agreement with VASP."], "values": {"band_gap_eV": 6.24, "gap_type": "direct", "valence_top_at": "Γ", "conduction_bottom_at": "Γ", "least_direct_gap_eV": 6.24}, "structure": {"cell": {"a": 5.437, "c": 8.936}, "sites": [["Cs", "1a", 0, 0, 0], ["Ho", "1b", 0, 0, 0.5], ["Se", "2d", "1/3", "2/3", 0.2844], ["O", "2d", "1/3", "2/3", 0.1036], ["O", "6g", 0.0815, 0.3582, 0.3489]], "relaxed_in": "r²SCAN", "starting_structure": "a calculated one from the Alexandria database"}, "ground_state": {"method": "r²SCAN", "program": "our DFT code", "energy_above_hull_meV_per_atom": 0, "band_gap_eV": 4.97, "magnetic_order_without_4f_moments": "none"}, "notes_on_the_results": {"notes": ["The valence bands are as high at a point near k = (0.11, −0.06, 0.26), to within 0.01 eV."], "on_the_method": {"known_error": "In our tests on 19 crystals other than halides to which it gave over 6 eV, HSE06 missed the measured gap, mostly an edge of absorption, by 0.65 eV on average, and was usually too narrow."}}, "run_times": {"this_property": ["Our DFT code, HSE06 single point with band energies (12 atoms, 24 k-points, bands at 1 k-point): 40 s on 16 vCPUs (Intel Xeon)."]}}